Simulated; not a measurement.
{"formula": "Y2Al", "space_group": "Pnma", "property": "surface energy and work function", "of": {"face": "(1 0 1)", "termination": "Al, with Y at 0.40 Å and 2 Y at 0.72 Å beneath it as cut"}, "method": {"name": "r²SCAN on a slab", "program": "dft", "known_error": "In our r²SCAN tests, work functions were 0.2 eV too low on average and up to 0.7 (37 faces of 16 crystals), and five elements' mean surface energies within 21% of measurement; compounds' are untested."}, "notes": ["The surface stress is rough: in our test on one face of a metal, it went from 0.8 to 1.9 N/m with the mesh and the thickness.", "The cut breaks 20.3 Y–Al (3.07 to 3.48 Å) and 13.5 Y–Y (3.41 to 3.48 Å) bonds per nm², for the two new faces together.", "The slab is bare and stoichiometric. A learned potential (PET-OMat) chose its cut and starting positions, from which r²SCAN relaxed it. A reconstruction may have been missed, and no other thickness was tried."], "structure": {"cell": {"a": 6.617, "b": 5.105, "c": 9.503}, "sites": [["Y", "4c", 0.0285, 0.25, 0.2068], ["Y", "4c", 0.1867, 0.25, 0.5721], ["Al", "4c", 0.2102, 0.25, 0.8946]], "relaxed_in": "r²SCAN", "starting_structure": "a calculated one from the Materials Project", "slab": {"atoms": 24, "thickness_A": 10.9, "surface_cell": {"a": 5.1, "b": 11.58, "gamma": 90.0}}}, "values": {"surface_energy_J_per_m2": 1.2, "work_function_eV": 3.41, "tensile_surface_stress_averaged_over_directions_N_per_m": 0.7, "outer_atoms_move_out_from_slab_middle_A": {"Al": -0.45}}, "ground_state": {"method": "r²SCAN", "program": "dft", "energy_above_hull_meV_per_atom": 0, "magnetic_order": "none"}, "notes_on_the_results": {"notes": ["Another cut of this face gives 1.18 J/m²."]}, "run_times": {"this_property": ["The learned potential PET-OMat, first guess at the structure, which DFT may not use (12 atoms): 10 s on 4 vCPUs (AMD EPYC).", "The learned potential PET-OMat, screening and relaxations of candidate slabs, 3 runs (at most 112 atoms): from 41 s (1 face) to 4.7 min (14 faces) on 16 vCPUs, summing to 6.2 min.", "r²SCAN relaxation in a fixed cell (24 atoms, 32 k-points, cell with vacuum, 6 steps): 85 s on 4 vCPUs (AMD EPYC 9R45).", "r²SCAN relaxation in a fixed cell, 6 runs (cell with vacuum): from 18 s (24 atoms, 48 k-points, 5 steps) to 2.3 min (48 atoms, 16 k-points, 6 steps) on 16 vCPUs, summing to 5.5 min.", "r²SCAN single point, 2 runs: 27 s (12 atoms, 660 k-points) and 54 s (24 atoms, 55 k-points, cell with vacuum) on 4 vCPUs (AMD EPYC 9R45).", "r²SCAN single point, 9 runs: from 8 s (12 atoms, 693 k-points) to 65 s (48 atoms, 36 k-points, cell with vacuum) on 16 vCPUs (AMD EPYC), summing to 3.4 min.", "Together these used 4.2 vCPU-hours.", "These runs were for 7 cuts of its faces together."]}}